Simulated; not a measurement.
{"formula": "KUTiO5", "space_group": "C2/c", "property": "Bader charges", "method": {"name": "r²SCAN+U (U = 1 eV on uranium and 1.4 eV on Ti), with Bader's analysis of the density", "program": "our DFT code", "known_error": "In our tests on over 100 crystals, our DFT code's and VASP's mean charges of an element differed by 0.01 e in the median, and by about 0.3 e at most, in perchlorates, where our DFT code's match a calculation with all the electrons."}, "notes": ["Sites are numbered by element in the order of the structure's list, and are given only where an element's atoms differ by 0.05 e or more.", "A Bader charge is not an oxidation state: in a salt it's usually smaller, and in an alloy it also counts how the atoms share the space.", "Our own script averages the atoms' charges, and gives any maximum of the density on a bond between two like atoms of a non-metal or metalloid to those atoms.", "The values leave out spin–orbit coupling.", "The remaining notes are on the crystal's structure and ground state.", "The ground state's moments on uranium are the spins alone, without the orbital moments that spin–orbit coupling brings. The real moments on uranium, and their order, may be quite different, or they may vanish.", "In our tests on UO₂, CeO₂ and CeF₃, the gap in r²SCAN+U was about 1 to 3 eV too narrow (against the measured gaps in Chen and Kaltsoyannis, J. Phys. Chem. C 126, 11426, 2022; Lukens et al., Chemical Science, 2023; and Itoh et al., Journal of Luminescence, 2009).", "With spin–orbit coupling a gap in r²SCAN+U is usually too narrow, so it needn't be nearer the real one than the gap without.", "r²SCAN+U can choose the wrong magnetic order, or give one to a crystal that really has none."], "structure": {"cell": {"a": 7.436, "b": 9.794, "c": 7.978, "beta": 114.96}, "sites": [["K", "4e", 0, 0.3323, 0.25], ["U", "4a", 0, 0, 0], ["Ti", "4e", 0, 0.6867, 0.25], ["O", "4e", 0, 0.0661, 0.25], ["O", "8f", 0.09, 0.2041, 0.6145], ["O", "8f", 0.1945, 0.4275, 0.9002]], "relaxed_in": "r²SCAN+U (U = 1 eV on uranium and 1.4 eV on Ti)", "starting_structure": "a calculated one from the Alexandria database"}, "values": {"mean_charges_e": {"K": 0.86, "U": 2.9, "Ti": 2.29, "O": -1.21}, "charges_of_unlike_sites_e": {"O1": -1.16, "O2": -1.22, "O3": -1.22}, "mean_basin_volumes_Å3": {"K": 19.5, "U": 15.6, "Ti": 8.6, "O": 17.6}}, "ground_state": {"method": "r²SCAN+U", "program": "our DFT code", "energy_above_hull_meV_per_atom": 34, "magnetic_order": "antiferromagnetic"}, "run_times": {"this_property": ["Our DFT code, r²SCAN+U single point with Bader charges (16 atoms, 180 k-points, spin-polarised): 77 s on 16 vCPUs (Intel Xeon)."]}}